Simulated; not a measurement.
{"formula": "ZrCoSi", "space_group": "Pnma", "property": "surface energy and work function", "of": {"face": "(0 0 1)", "termination": "Zr, with Si at 0.64 Å beneath it as cut"}, "method": {"name": "r²SCAN on a slab", "program": "dft", "known_error": "In our r²SCAN tests on four faces of Fe and Ni, work functions were 0.25 to 1.0 eV too low, and Fe's mean surface energy matched measurement; other magnets' are untested."}, "notes": ["The slab was started in the crystal's magnetic order, and no other was tried at the face.", "The surface stress is rough: in our test on one face of a metal, it went from 0.8 to 1.9 N/m with the mesh and the thickness.", "The moments are sizes, for each element's outermost atoms, however deep those lie. Each is within a sphere whose radius is about 0.4 of its atom's shortest bond, so a change in that bond at the face changes the value by that alone.", "The cut breaks 23.9 Zr–Co (2.75 to 2.78 Å), 15.9 Zr–Si (2.77 Å), 8.0 Co–Si (2.48 Å) and 8.0 Zr–Zr (3.31 Å) bonds per nm², for the two new faces together.", "The slab is bare and stoichiometric. A learned potential (PET-OMat) chose its cut and starting positions, from which r²SCAN relaxed it. A reconstruction may have been missed, and no other thickness was tried.", "The remaining notes are on the crystal's structure and ground state.", "r²SCAN can give a metal moments that are too large, or that the real one lacks, and can choose the wrong order."], "caution": "Some of these results are doubtful; see the notes after them.", "values": {"surface_energy_J_per_m2": 2.63, "work_function_eV": 3.09, "tensile_surface_stress_averaged_over_directions_N_per_m": 0.5, "outer_atoms_move_out_from_slab_middle_A": {"Zr": -0.21}, "moment_within_spheres_of_topmost_atoms_μB": {"Co": 1.32}, "their_moment_within_spheres_in_the_crystal_μB": {"Co": 0.84}}, "structure": {"cell": {"a": 6.448, "b": 3.896, "c": 7.056}, "sites": [["Zr", "4c", 0.0013, 0.25, 0.1955], ["Co", "4c", 0.1495, 0.25, 0.5657], ["Si", "4c", 0.2855, 0.25, 0.8948]], "relaxed_in": "r²SCAN", "starting_structure": "a calculated one from the Materials Project", "slab": {"atoms": 24, "thickness_A": 14.1, "surface_cell": {"a": 3.9, "b": 6.45, "gamma": 90.0}}}, "ground_state": {"method": "r²SCAN", "program": "dft", "energy_above_hull_meV_per_atom": 0, "magnetic_order": "ferromagnetic", "kind_of_order_is_decided_in_this_method": false}, "notes_on_the_results": {"notes": ["Those differ slightly, which adds to the error of any difference between the runs, and can by itself fail a check.", "The remaining notes are on the crystal's structure and ground state.", "The magnetic order is undecided, since the lowest states are too close to rank with confidence."]}, "run_times": {"this_property": ["The learned potential PET-OMat, first guess at the structure, which DFT may not use (12 atoms): 11 s on 4 vCPUs (AMD EPYC).", "The learned potential PET-OMat, screening and relaxations of candidate slabs, 3 runs (at most 96 atoms): from 60 s (1 face) to 3.5 min (14 faces) on 16 vCPUs (AMD EPYC), summing to 5.6 min.", "r²SCAN relaxation in a fixed cell, 3 runs (spin-polarised, cell with vacuum): from 92 s (24 atoms, 60 k-points, 5 steps) to 2.4 min (36 atoms, 40 k-points, 5 steps) on 16 vCPUs (AMD EPYC), summing to 5.7 min.", "r²SCAN single point, 7 runs (spin-polarised): from 37 s (12 atoms, 1,232 k-points) to 2.8 min (36 atoms, 84 k-points, cell with vacuum) on 16 vCPUs (AMD EPYC), summing to 10 min.", "r²SCAN relaxation in a fixed cell (24 atoms, 60 k-points, spin-polarised, cell with vacuum, 8 steps): 20 min on 16 vCPUs (AMD EPYC).", "Together these used 11 vCPU-hours.", "These runs were for 4 cuts of its faces together."]}}